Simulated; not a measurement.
{"formula": "Mg2Pd3O8", "space_group": "C2/m", "property": "spin–orbit splittings at the band edges", "method": {"name": "r²SCAN with spin–orbit coupling", "program": "dft", "known_error": "In our tests on 11 semiconductors with no atom heavier than tellurium, r²SCAN's split-off energies were typically 5% under the measured ones (in Carrier and Wei, arXiv:cond-mat/0403409), while its gaps are usually too narrow, and its spin splittings have had only one test against measurement (Sakano et al., arXiv:1205.3005)."}, "notes": ["The bands, and so the gap, were made self-consistent with spin–orbit coupling, with no atom moved.", "The crystal has an inversion, which with time reversal keeps every level twofold, so no band's spins are split.", "Coordinates of k are in the reciprocal axes of the conventional cell.", "The remaining notes are on the crystal's structure and ground state.", "In our tests on compounds of Rh, Ir, Pd, Pt or Au with oxygen or a halogen, the gap in r²SCAN was typically 30 to 50% narrower than HSE06's, which may itself be too wide."], "values": {"r²SCAN_gap_without_the_coupling_eV": 1.38, "r²SCAN_gap_with_the_coupling_eV": 1.39, "valence_top_at": "zone-boundary point k = (1, 0, 0)", "conduction_bottom_at": "near k = (0.29, 0.44, 0.29)", "valence_spin_splitting_meV": 0, "valence_spin_splitting_coefficient_α_eV_Å": 0, "conduction_spin_splitting_meV": 0, "conduction_spin_splitting_coefficient_α_eV_Å": 0}, "structure": {"cell": {"a": 9.783, "b": 5.93, "c": 5.168, "beta": 101.35}, "sites": [["Mg", "4i", 0.294, 0, 0.9124], ["Pd", "2a", 0, 0, 0], ["Pd", "4h", 0, 0.252, 0.5], ["O", "4i", 0.1061, 0, 0.3696], ["O", "4i", 0.3928, 0, 0.6151], ["O", "8j", 0.122, 0.228, 0.8628]], "relaxed_in": "r²SCAN", "starting_structure": "a calculated one from the Alexandria database"}, "ground_state": {"method": "r²SCAN", "program": "dft", "energy_above_hull_meV_per_atom": 32, "magnetic_order": "none"}, "notes_on_the_results": {"notes": ["Without the coupling, neither edge is a threefold level that lies clear of the other bands, so no split-off energy is given."]}, "run_times": {"this_property": ["r²SCAN+SOC single point with band energies (13 atoms, 72 k-points, with a search for the band edges over many further k-points): 15 s on 16 vCPUs (AMD EPYC)."]}}